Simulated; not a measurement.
{"formula": "ReB2", "space_group": "P6_3/mmc", "property": "the elastic constants, and the bulk, shear and Young's moduli", "method": {"name": "small strains, starting from the crystal as relaxed in optB86b-vdW", "program": "VASP 6.6.1", "run_in": "optB86b-vdW", "as_run": ["VASP strained the relaxed crystal, in optB86b-vdW."], "in_general": "The cell is strained slightly along each independent direction, its atoms are relaxed, and the elastic constants are read from the stresses, in the ground state's own method and magnetic order. The moduli are Hill's means for a dense polycrystal at 0 K. They say how a perfect crystal gives at first, and nothing of when it yields or breaks. Our DFT code, VASP or ABINIT gives the forces and stresses, and our own scripts fit the constants to them. Outside our DFT code they also relax the atoms, and they correct VASP's stress for its cutoff."}, "notes": ["VASP strained the relaxed crystal, in optB86b-vdW."], "structure": {"cell": {"a": 2.905, "c": 7.495}, "sites": [["Re", "2c", "1/3", "2/3", 0.25], ["B", "4f", "1/3", "2/3", 0.548]], "relaxed_in": "optB86b-vdW", "starting_structure": "a measured one from the Crystallography Open Database"}, "values": {"bulk_modulus_in_GPa": 342, "shear_modulus_in_GPa": 273, "Young's_modulus_in_GPa": 648}, "notes_on_the_results": {"notes": ["Elastic constants in GPa (atoms relaxed under strains of about 2%, x along a and y in the plane of a and b): C₁₁ = 642, C₁₂ = 161, C₁₃ = 127, C₃₃ = 1018, C₄₄ = 261.", "A polycrystal, by Hill's mean: bulk modulus 342 GPa, shear modulus 273 GPa, Young's modulus 648 GPa, Poisson's ratio 0.18."]}, "run_times": {"this_calculation": ["The learned potential PET-OMat, finite-difference Hessian to precondition DFT's relaxation, 4 runs (6 atoms): 8 to 9 s each on 4 vCPUs (AMD EPYC), summing to 35 s.", "VASP, optB86b-vdW relaxation in a fixed cell for the elastic constants, 4 runs (6 atoms, 4,761 k-points): from 2.0 min (2 steps) to 9.8 min (3 steps) on 16 vCPUs, summing to 23 min.", "Together these used 6.0 vCPU-hours."]}}